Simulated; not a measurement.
{"property": "binding of a point defect to a dislocation", "host": "Ge", "host_structure": "diamond-cubic", "dislocation": "90° Shockley partial", "burgers_vector": "1/6⟨112⟩, 2.32 Å long", "line": "⟨110⟩", "glide_plane": "{111}", "form": "glide set, with the single-period reconstruction, which in r²SCAN lies 0.05 eV/Å above the lowest form found", "defect": "interstitial He", "series": ["Interstitials at the 90° Shockley partial (single period) in Ge, by defect", "Interstitial He at the dislocations of Ge, by dislocation", "Interstitial He at the 90° Shockley partial (single period) in diamond-cubic elements, by host"], "definition": "The defect's energy in the perfect crystal less that at its best place found at the core, each over the same cell without it, so that a positive value means attraction. The defect is defined by the atoms added and removed, and may take any shape. The main value has the Fermi level at the middle of each method's own gap, and on each side the charge that HSE06 makes stable there, among those found. The cores' own bands keep their filling.", "cell": "A periodic cell of 576 atoms, 16.1 Å long along the line, has two straight dislocations of opposite sign, joined by a ribbon of intrinsic stacking fault. Each lies 20 Å from the nearest other, and the cell was strained to cancel its mean stress, except along the line. One dislocation takes the defect.", "method": "Plane-wave PAW DFT in our DFT code, at 0 K, with no vibrations or spin–orbit coupling. Every run has a cutoff of 330 eV (the middle of its fade, and below the program's default for many elements), with our DFT code's larger frozen core for Ge, and Gaussian smearing of 0.01 eV. r²SCAN relaxed the structures, at its own lattice. The values in HSE06 and a dielectric-dependent r²SCAN hybrid (5.6% exact exchange, which is 1/ε∞ in r²SCAN) are single points on those. Each supercell's energy follows our DFT code's search for lower electronic states, magnetic ones included. The reference is a perfect supercell of 576 atoms with the same length along the line. Forces are under 0.02 eV/Å, at the k-point (¼, ¼, ¼). Charged cells have Kumagai and Oba's correction, with r²SCAN's static permittivity (a mean of 17.7), and the two cells are aligned by the potential at the atoms farthest from the cores. A charge counts only where our own test finds its carriers bound to the defect, and not spread through the cell or along a core. A carrier that only a hybrid's own relaxation would trap is missed.", "search": "At the core the learned potential PET-MAD made 96 relaxations, from unlike hollows and other places and from random leaps. At each charge of the main search another learned potential relaxed 76 starts. DFT relaxed 7 structures: the lowest of those, and at other charges its own lowest. The perfect crystal was searched likewise, with 2 in DFT.", "known_errors": "This kind of calculation missed its small check against measurements. In Si, r²SCAN binds neutral O 44% and neutral B 90% more strongly than measured, and neutral Au 53% more weakly, though measurements average over sites. A weaker check of sites, mostly against images of nitride alloys, passed with 9 of 10: in eight cases in GaN, AlN and diamond (four from one experiment) r²SCAN puts the solute on the observed side of the core, as its size alone would, and in GaN it picks the dislocation that gathers more Al, but not the one that gathers more Mg. Binding energies in other hosts, and the charge levels, are unchecked. In 15 repeats, a cell with 1.8 times the atoms changed r²SCAN's binding by 0.025 eV (3%) on average, and by up to 0.08 eV (20%) for a charged dopant in GaAs. In 5, a longer line changed it by 0.016 eV (1%) on average. In 29 random cases, two searches from different seeds, one twice as wide and neither with exchanges of atoms, gave main values within 0.05 eV in 25. For a vacancy and an interstitial in SiC they differed by 0.6 and 0.7 eV (19 and 66%). In 6 cases the energy at some charge differed by over 0.1 eV, so the other charges and the levels are less sure. On 67 bindings in 14 semiconductors, r²SCAN in VASP differed by 0.024 eV (2%) on average, and at most by 0.18 eV (43%), for Cu in InP. That leaves out five in which VASP ended in another spin state, and those in which it gave no value. In 58 tests of r²SCAN, PBEsol and RPBE on small cells, these settings gave forces within 0.5% of those at 600 eV with the default cores.", "doubts": ["Some of these results are doubtful; see the notes after them."], "charge": {"at_the_core": 0, "in_the_perfect_crystal": 0}, "binding_energy_eV": {"r²SCAN": 0.32, "HSE06": 0.32, "dielectric-dependent r²SCAN hybrid": 0.32}, "agreement": "All find attraction. They span 0.00 eV, or 0% of their mean size.", "by_charge": {"+2": {"r²SCAN at the core": "leaves holes in a band", "r²SCAN in the perfect crystal": "not calculated"}, "0": {"r²SCAN at the core": "9 Ge at 2.60–3.06 Å, 0.0 μB", "r²SCAN in the perfect crystal": "10 Ge at 2.51–2.85 Å, 0.0 μB", "binding_eV": {"r²SCAN": 0.32, "HSE06": 0.32}}}, "charge_levels": {"about": "Transitions between the charges that count, in eV above the perfect crystal's valence edge, so with no shallow, hydrogen-like ones. HSE06 has only the charges that r²SCAN makes stable in or near its gap, at the core or in the crystal. The core's are given only within the window in which the clean core stays neutral, as judged by the clean array's bands and by opening a bond to trap two carriers.", "r²SCAN": {"crystal's_gap": 0.34, "in_the_perfect_crystal": "none found", "window": [0.02, 0.25], "at_the_core": "none found", "binding_eV_with_the_Fermi_level_at_the_window's_ends": [0.32, 0.32]}, "HSE06": {"crystal's_gap": 0.77, "in_the_perfect_crystal": "none found", "window": [0.04, 0.61], "at_the_core": "none found", "binding_eV_with_the_Fermi_level_at_the_window's_ends": [0.32, 0.32]}}, "by_place": {"about": "r²SCAN's binding at each unlike place that it relaxed, with the charge 0 there and in the perfect crystal.", "columns": ["x from the core's middle (Å)", "y", "the clean site's volume (% over the crystal's)", "nearest atoms", "binding (eV)"], "rows": [[0.5, 0.8, 2.7, "9 Ge at 2.60–3.06 Å", 0.32], [-0.2, 1.6, 4.5, "9 Ge at 2.59–3.13 Å", 0.28], [3.4, 1.5, 2.7, "10 Ge at 2.53–3.16 Å", 0.24], [3.8, -1.8, -0.8, "9 Ge at 2.52–3.13 Å", 0.21], [3.9, -1.8, -0.8, "11 Ge at 2.55–3.13 Å", 0.16], [-0.5, 4.3, 5.3, "10 Ge at 2.52–2.98 Å", 0.11]]}, "structures_in_r²SCAN": {"about": "Of the main states. Atoms are given in Å from the guest, with z along the line, and at the core y normal to {111}. The crystal's nearest neighbours are 2.46 Å apart. An interstitial's clean site is the six nearest atoms of the clean cell. A Löwdin charge depends on its basis, and suits only a comparison of the two places.", "clean_core": {"period_ang": 4.02, "in_8.03_ang_of_line": {"rings_of_3_4_5_or_7_atoms": {"5": 2, "7": 6}, "atoms_without_their_four_usual_neighbours": {}}, "shortest_and_longest_bonds_ang": {"Ge–Ge": [2.4, 2.56]}, "least_and_greatest_bond_angle_deg": [96, 134]}, "at_the_core": {"ang_from_the_core's_middle": 1.0, "side": "away from the extra half-plane (stretched)", "clean_site's_Voronoi_volume_percent_over_the_crystal's": 2.7, "electron's_potential_energy_at_the_clean_site_over_the_far_atoms'_eV": -0.03, "nearest_atoms": "9 Ge at 2.60–3.06 Å", "host_atoms_that_moved_over_0.3_bonds": 2, "Lowdin_charge_e": 0.04, "moment_added_to_the_cell_muB": 0.0, "atoms": ["He 0.00 0.00 0.00", "Ge -2.53 -0.57 0.05", "Ge 2.32 -0.54 -1.21", "Ge 0.20 2.71 0.37", "Ge 0.64 -0.55 2.70", "Ge 2.12 -1.56 1.06", "Ge 1.62 1.88 -1.53", "Ge -2.23 1.91 0.26", "Ge -1.44 -1.53 -2.06", "Ge -1.65 -1.36 2.19", "Ge 1.26 1.86 2.45", "Ge 0.97 -1.55 -2.98", "Ge 1.52 -3.89 0.50"]}, "in_the_perfect_crystal": {"nearest_atoms": "10 Ge at 2.51–2.85 Å", "host_atoms_that_moved_over_0.3_bonds": 0, "Lowdin_charge_e": 0.05, "moment_added_to_the_cell_muB": 0.0, "relaxation_volume_from_the_cell's_pressure_ang3": 4.7, "atoms": ["He 0.00 0.00 0.00", "Ge -1.18 0.84 -2.05", "Ge -1.18 0.84 2.05", "Ge 0.00 -2.51 0.00", "Ge 2.36 0.84 0.00", "Ge 2.33 -1.64 0.00", "Ge -1.16 -1.64 -2.01", "Ge 1.16 1.65 -2.01", "Ge 1.16 1.65 2.01", "Ge -1.16 -1.64 2.01", "Ge -2.33 1.65 0.00"]}}, "notes_on_the_results": {"doubts": ["With the guest taken out again, the dislocation relaxed up to 0.39 eV below the clean cell in r²SCAN. In every method such a fall is taken off the binding of each state whose core has changed in that way, which for the main one is 0.39 eV in r²SCAN, 0.40 eV in HSE06 and 0.40 eV in the dielectric-dependent r²SCAN hybrid. A state that is only about halfway there is unsure by the whole fall, and a level includes any difference between its two charges' falls.", "Our DFT code warned of gap_may_close in HSE06 and the dielectric-dependent r²SCAN hybrid."]}, "run_times": ["r²SCAN relaxation of the host alone in the dipole's cell, with a search for lower electronic states, in our DFT code (576 atoms): 386 s on 32 vCPUs (AMD EPYC).", "a search of a defect's sites and shapes, with the learned potential PET-MAD, 2 runs (576 atoms): 274 to 342 s each on 16 vCPUs (AMD EPYC, Intel Xeon).", "r²SCAN relaxation of the defect in the dipole's cell, with a search for lower electronic states, in our DFT code, 7 runs (577 atoms): 28 to 42 s each on one H100.", "relaxations with a learned potential, and not DFT, 6 runs (577 atoms): 7 to 15 s each on one shared H100.", "r²SCAN relaxation of the host after the guest has left, in the dipole's cell, with a search for lower electronic states, in our DFT code (576 atoms): 27 s on one H100.", "HSE06 single point of the defect in the dipole's cell, with a search for lower electronic states, in our DFT code, 2 runs (577 atoms): 51 to 65 s each on one H100.", "HSE06 single point of the host alone in the dipole's cell, with a search for lower electronic states, in our DFT code (576 atoms): 48 s on one H200.", "HSE06 single point of the host after the guest has left, in the dipole's cell, with a search for lower electronic states, in our DFT code (576 atoms): 49 s on one H100.", "r²SCAN relaxation of carriers that the clean core traps, in the dipole's cell, with a search for lower electronic states, in our DFT code, 2 runs (576 atoms): 402 to 1,248 s each on 32 vCPUs (AMD EPYC).", "dielectric-dependent r²SCAN hybrid single point of the defect in the dipole's cell, with a search for lower electronic states, in our DFT code (577 atoms): 65 s on one H100.", "dielectric-dependent r²SCAN hybrid single point of the host alone in the dipole's cell, with a search for lower electronic states, in our DFT code (576 atoms): 57 s on one H200.", "dielectric-dependent r²SCAN hybrid single point of the host after the guest has left, in the dipole's cell, with a search for lower electronic states, in our DFT code (576 atoms): 67 s on one H100.", "r²SCAN relaxation of the host alone in the perfect supercell, with a search for lower electronic states, in our DFT code (576 atoms): 359 s on 32 vCPUs (AMD EPYC).", "r²SCAN relaxation of the defect in the perfect supercell, with a search for lower electronic states, in our DFT code, 2 runs (577 atoms): 28 to 33 s each on one H100.", "HSE06 single point of the defect in the perfect supercell, with a search for lower electronic states, in our DFT code (577 atoms): 49 s on one H100.", "HSE06 single point of the host alone in the perfect supercell, with a search for lower electronic states, in our DFT code (576 atoms): 46 s on one H200.", "dielectric-dependent r²SCAN hybrid single point of the defect in the perfect supercell, with a search for lower electronic states, in our DFT code (577 atoms): 69 s on one H100.", "dielectric-dependent r²SCAN hybrid single point of the host alone in the perfect supercell, with a search for lower electronic states, in our DFT code (576 atoms): 62 s on one H200."]}